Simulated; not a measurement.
{"formula": "Ba5Al2S8", "space_group": "Cmce", "property": "electric field gradients and quadrupole couplings", "method": {"name": "r²SCAN+rVV10", "program": "dft", "known_error": "In our tests on 74 crystals, 83 quadrupole couplings of various elements lay typically 10% from the measured ones, and within 25% four times in five, though small ones can be far off."}, "notes": ["The gradients are for atoms at rest. Vzz is the tensor's principal value of largest size. A coupling is the size of eQVzz/h, for the isotope's tabulated quadrupole moment Q (Stone, IAEA, INDC(NDS)-0833, 2021). A site's number counts its element's sites in the structure's order.", "The remaining notes are on the crystal's structure and ground state.", "The gap in r²SCAN+rVV10 is typically 20 to 30% too narrow, by our tests."], "caution": "Some of these results are doubtful; see the notes after them.", "values": {"sites": {"Ba1": {"Vzz_1e21_V_per_m2": 4.06, "asymmetry": 0.43, "isotope": "137Ba", "quadrupole_coupling_size_MHz": 23.1, "highest_NQR_line_MHz": 11.9}, "Ba2": {"Vzz_1e21_V_per_m2": -7.82, "asymmetry": 0.88, "isotope": "137Ba", "quadrupole_coupling_size_MHz": 44.6, "highest_NQR_line_MHz": 25.0}, "Ba3": {"Vzz_1e21_V_per_m2": 7.01, "asymmetry": 0.74, "isotope": "137Ba", "quadrupole_coupling_size_MHz": 40.0, "highest_NQR_line_MHz": 21.8}, "Al1": {"Vzz_1e21_V_per_m2": -0.66, "asymmetry": 0.49, "Vzz_axis": "along a", "isotope": "27Al", "quadrupole_coupling_size_MHz": 2.36, "highest_NQR_line_MHz": 0.678}, "Al2": {"Vzz_1e21_V_per_m2": -2.3, "asymmetry": 0.49, "Vzz_axis": "along a", "isotope": "27Al", "quadrupole_coupling_size_MHz": 8.15, "highest_NQR_line_MHz": 2.34}, "S1": {"Vzz_1e21_V_per_m2": 5.29, "asymmetry": 0.17, "isotope": "33S", "quadrupole_coupling_size_MHz": 8.87, "highest_NQR_line_MHz": 4.46}, "S2": {"Vzz_1e21_V_per_m2": 5.06, "asymmetry": 0.12, "isotope": "33S", "quadrupole_coupling_size_MHz": 8.49, "highest_NQR_line_MHz": 4.26}, "S3": {"Vzz_1e21_V_per_m2": 6.21, "asymmetry": 0.26, "isotope": "33S", "quadrupole_coupling_size_MHz": 10.4, "highest_NQR_line_MHz": 5.27}, "S4": {"Vzz_1e21_V_per_m2": 3.2, "asymmetry": 0.86, "isotope": "33S", "quadrupole_coupling_size_MHz": 5.38, "highest_NQR_line_MHz": 3.0}, "S5": {"Vzz_1e21_V_per_m2": 3.76, "asymmetry": 0.59, "isotope": "33S", "quadrupole_coupling_size_MHz": 6.3, "highest_NQR_line_MHz": 3.33}}}, "structure": {"cell": {"a": 22.409, "b": 12.087, "c": 11.847}, "sites": [["Ba", "8e", 0.25, 0.2439, 0.25], ["Ba", "16g", 0.0978, 0.1599, 0.5057], ["Ba", "16g", 0.1018, 0.007, 0.8428], ["Al", "8d", 0.2504, 0, 0], ["Al", "8f", 0, 0.1863, 0.2322], ["S", "8f", 0, 0.0305, 0.346], ["S", "8f", 0, 0.1455, 0.042], ["S", "16g", 0.0914, 0.2461, 0.7578], ["S", "16g", 0.1877, 0.0005, 0.648], ["S", "16g", 0.1891, 0.1474, 0.0042]], "relaxed_in": "r²SCAN+rVV10", "starting_structure": "a guess, made by putting other elements into another crystal's structure, and relaxing or resizing it with learned potentials"}, "ground_state": {"method": "r²SCAN+rVV10", "program": "dft", "energy_above_hull_meV_per_atom": 0, "magnetic_order": "none"}, "notes_on_the_results": {"notes": ["By Löwdin's projections, Al1's p orbital along the axis of Vzz holds 0.58 electrons, and the two across it 0.57 each on average; Al2's p orbital along the axis of Vzz holds 0.61 electrons, and the two across it 0.55 each on average. These counts move charge from anions to cations, so they compare only between sites with like neighbours, and to about 0.03 electron. In our tests an imbalance of under 0.2 electron followed the gradient poorly.", "Where the asymmetry is near 1, Vzz's sign and axis say little."]}, "run_times": {"this_property": ["r²SCAN+rVV10 single point with electric field gradients (60 atoms, 36 k-points): 67 s on 16 vCPUs (Intel Xeon).", "r²SCAN+rVV10 single point (60 atoms, 36 k-points): 3.0 min on 16 vCPUs (Intel Xeon).", "Together these used 66 vCPU-minutes."]}}